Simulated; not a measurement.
{"formula": "K4Cu4OCl10", "space_group": "C2/c", "property": "magnetic ground state among collinear orders", "method": {"name": "r²SCAN+U (U = 3 eV on Cu)", "program": "dft", "known_error": "It can choose the wrong order, or give one to a crystal that really has none, and on three antiferromagnets of divalent Cu in our tests, r²SCAN with a U made the strongest coupling 1.3 to 1.9 times the measured one. Its competing phases and elements may have used any of our builds. Put on one zero, their energies agreed within 0.13 meV per atom in nine of ten, but about one magnetic run in fifty ended in another state."}, "notes": ["The moments are spins alone, and a site's is that within a sphere whose radius is about 0.4 of its atom's shortest bond.", "A label such as Cu1 counts that element's sites, in the structure's order.", "In our tests on five chlorides and bromides, the gap in r²SCAN with a U was up to 1.5 eV too narrow."], "caution": "Some of these results are doubtful; see the notes after them.", "values": {"magnetic_order": "antiferromagnetic", "kind_of_order_is_decided_in_this_method": true, "net_moment_μB_per_formula_unit": 0.0, "site_moments_μB": {"Cu1": [0.61, -0.61], "Cu2": [0.63, -0.63], "Cl4": [0.05, -0.05], "Cl5": [0.07, -0.07], "Cl6": [0.06, -0.06]}, "list_of_orders": [{"order": "the ground state's order (spins opposed in all of the Cu1–Cu1 pairs at 3.10 Å, none of the Cu1–Cu2 pairs at 3.13 Å, all at 3.16 Å, all of the Cu2–Cu2 pairs at 5.59 Å and all at 5.71 Å)", "energy_meV_per_magnetic_atom": -9.2}, {"order": "spins opposed in all of the Cu1–Cu1 pairs at 3.10 Å, none of the Cu1–Cu2 pairs at 3.13 Å, all at 3.16 Å, none of the Cu2–Cu2 pairs at 5.59 Å and none at 5.71 Å", "energy_meV_per_magnetic_atom": -9.1}, {"order": "spins opposed in half of the Cu1–Cu1 pairs at 3.10 Å, half of the Cu1–Cu2 pairs at 3.13 Å, all at 3.16 Å, half of the Cu2–Cu2 pairs at 5.59 Å and half at 5.71 Å", "energy_meV_per_magnetic_atom": -8.7}, {"order": "parallel spins", "energy_meV_per_magnetic_atom": 0}]}, "structure": {"cell": {"a": 14.686, "b": 14.936, "c": 8.907, "beta": 104.22}, "sites": [["K", "8f", 0.1276, 0.0756, 0.1303], ["K", "8f", 0.1577, 0.3731, 0.3774], ["Cu", "8f", 0.062, 0.2082, 0.6303], ["Cu", "8f", 0.0941, 0.3572, 0.8835], ["O", "4e", 0, 0.7171, 0.25], ["Cl", "4e", 0, 0.5215, 0.25], ["Cl", "4e", 0, 0.9148, 0.25], ["Cl", "8f", 0.0503, 0.276, 0.0841], ["Cl", "8f", 0.1223, 0.1171, 0.4784], ["Cl", "8f", 0.1966, 0.2948, 0.728], ["Cl", "8f", 0.2063, 0.4391, 0.0425]], "relaxed_in": "r²SCAN+U (U = 3 eV on Cu)", "starting_structure": "a measured one from the Crystallography Open Database"}, "ground_state": {"method": "r²SCAN+U", "program": "dft", "energy_above_hull_meV_per_atom": 0}, "notes_on_the_results": {"notes": ["By their coarse meshes of k-points, the list's energies can be several meV off.", "Spins are opposed in all of the Cu1–Cu1 pairs at 3.13 Å and in all of the Cu2–Cu2 pairs at 3.17 Å. The spins form alternating (100) layers, 2.2 to 4.9 Å apart.", "This is the lowest state found from 53 collinear starts. The list's distances and energies, per Cu, are from rougher runs with fewer k-points, on the structure relaxed from parallel spins. With the two compared states relaxed and with the full k-points, this state lies 10.4 meV per Cu below parallel spins. The list leaves out further states, from −8.5 up.", "The electrons with a U may settle in several states, and this is the lowest that a search found in this cell."]}}